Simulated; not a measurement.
{"formula": "CoTcO4Br", "space_group": "P-1", "property": "electric field gradients and quadrupole couplings", "method": {"name": "r²SCAN+U+rVV10 (U = 2.3 eV on Co)", "program": "dft", "known_error": "In our tests on 74 crystals, none a known magnet or with a U, 83 quadrupole couplings lay typically 10% from the measured ones, but small ones can be far off, and in four salts with nearly degenerate d orbitals Fe's Mössbauer splittings were mostly 1.6 to 3 times too large."}, "notes": ["The gradients are for atoms at rest. Vzz is the tensor's principal value of largest size. A coupling is the size of eQVzz/h, for the isotope's tabulated quadrupole moment Q (Stone, IAEA, INDC(NDS)-0833, 2021). A site's number counts its element's sites in the structure's order.", "The gradients are those of the magnetic state, whose order, uneven filling of the orbitals or slight distortion can give a site a gradient or an asymmetry that the structure's symmetry forbids. Where it makes a site's atoms differ, the largest is given. An NQR line leaves out the hyperfine field of that order, which would split it.", "The remaining notes are on the crystal's structure and ground state.", "In our tests on oxides, the gap in r²SCAN with a U missed measured ones by 0.5 eV on average, and was about as often too wide as too narrow.", "r²SCAN+U+rVV10 can choose the wrong magnetic order, or give one to a crystal that really has none.", "With a U, an order of the d orbitals can distort a crystal far more than it really does."], "caution": "The crystal's structure or ground state is in some doubt; see the notes after the results.", "structure": {"cell": {"a": 6.015, "b": 6.23, "c": 6.847, "alpha": 103.81, "beta": 109.15, "gamma": 98.05}, "sites": [["Co", "2i", 0.1766, 0.3883, 0.3859], ["Tc", "2i", 0.1783, 0.2369, 0.8405], ["O", "2i", 0.0296, 0.9566, 0.7116], ["O", "2i", 0.0984, 0.4048, 0.6646], ["O", "2i", 0.1048, 0.3329, 0.063], ["O", "2i", 0.4774, 0.2551, 0.9212], ["Br", "2i", 0.4586, 0.7697, 0.5733]], "relaxed_in": "r²SCAN+U+rVV10 (U = 2.3 eV on Co)", "starting_structure": "a calculated one from the Alexandria database"}, "values": {"sites": {"Co": {"Vzz_1e21_V_per_m2": -7.82, "asymmetry": 0.51, "isotope": "59Co", "quadrupole_coupling_size_MHz": 79.4, "highest_NQR_line_MHz": 16.6}, "Tc": {"Vzz_1e21_V_per_m2": -2.96, "asymmetry": 0.53, "isotope": "99Tc", "quadrupole_coupling_size_MHz": 9.23, "highest_NQR_line_MHz": 1.5}, "O1": {"Vzz_1e21_V_per_m2": 4.78, "asymmetry": 0.5, "isotope": "17O", "quadrupole_coupling_size_MHz": 2.96, "highest_NQR_line_MHz": 0.85}, "O2": {"Vzz_1e21_V_per_m2": 5.61, "asymmetry": 0.67, "isotope": "17O", "quadrupole_coupling_size_MHz": 3.47, "highest_NQR_line_MHz": 0.969}, "O3": {"Vzz_1e21_V_per_m2": 4.87, "asymmetry": 0.51, "isotope": "17O", "quadrupole_coupling_size_MHz": 3.02, "highest_NQR_line_MHz": 0.865}, "O4": {"Vzz_1e21_V_per_m2": 2.38, "asymmetry": 0.59, "isotope": "17O", "quadrupole_coupling_size_MHz": 1.47, "highest_NQR_line_MHz": 0.417}, "Br": {"Vzz_1e21_V_per_m2": -15.4, "asymmetry": 0.64, "Vzz_axis": "at 86° to its shortest bond (to Co)", "isotope": "79Br", "quadrupole_coupling_size_MHz": 115, "highest_NQR_line_MHz": 61.2}}}, "ground_state": {"method": "r²SCAN+U+rVV10", "program": "dft", "energy_above_hull_meV_per_atom": 30, "magnetic_order": "antiferromagnetic", "kind_of_order_is_decided_in_this_method": false}, "notes_on_the_results": {"notes": ["By Löwdin's projections, Br's p orbital along the axis of Vzz holds 1.93 electrons, and the two across it 1.80 each on average. These counts move charge from anions to cations, so they compare only between sites with like neighbours, and to about 0.03 electron. In our tests an imbalance of under 0.2 electron followed the gradient poorly.", "The remaining notes are on the crystal's structure and ground state.", "The crystal's relaxation began in space group C2/m with 14 atoms in the primitive cell, and didn't keep that symmetry.", "The magnetic order is undecided, since the lowest states are too close to rank with confidence.", "The gap depends on the order: in r²SCAN+U+rVV10 and on the same k-points, another state, with a net moment of 3.0 μB per formula unit, has a gap that is 0.22 eV narrower.", "The electrons with a U may settle in several states, and this is the lowest that a search found in this cell."]}, "run_times": {"this_property": ["r²SCAN+U+rVV10 single point with electric field gradients (28 atoms, 90 k-points, spin-polarised): 2.6 min on 16 vCPUs (Intel Xeon).", "r²SCAN+U+rVV10 single point (28 atoms, 90 k-points, spin-polarised): 3.2 min on 16 vCPUs (Intel Xeon).", "Together these used 92 vCPU-minutes."]}}